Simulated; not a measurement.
{"formula": "Fe5NiIr6", "space_group": "Cmmm", "property": "relaxed structure and formation energy", "method": {"name": "r²SCAN", "program": "dft", "known_error": "On magnetic metals in our tests, it missed measured formation enthalpies by 0.08 eV per atom and volumes by 2% on average. Its competing phases and elements may have used any of our builds. Put on one zero, their energies agreed within 0.13 meV per atom in nine of ten, but about one magnetic run in fifty ended in another state."}, "notes": ["A learned potential took the relaxation's first steps, and DFT finished it. No distortion of lower symmetry was looked for, except any that an order of spins or orbitals brings, so the crystal may be unstable against one.", "The values with spin–orbit coupling rest on a further run, with no atom moved and the spins started along c. All the others leave it out.", "The hull is built from a list of measured and predicted phases of these elements, in the same method. Most of those were relaxed by a learned potential and then loosely by DFT, which in a few left the potential's cell as it was.", "In our tests the cohesive energies of 22 transition metals missed by 0.4 eV per atom on average, and a compound carries its elements' errors in proportion.", "The states at the Fermi level are averaged over about 0.1 eV.", "A label such as Fe1 counts that element's sites, in the structure's order.", "The formation energy is relative to ferromagnetic bcc Fe, ferromagnetic fcc Ni and fcc Ir.", "Our list of phases has no other structure of this formula, so none was compared.", "r²SCAN puts the magnetic metals Cr, Fe and Co too low in energy beside many of their compounds, so one that has been made can seem unstable, most of all where that element is among its competing phases. In our tests, the formation energies of CoSb, Co₂P, Zr₂Co, HfCo₂, FeGe, FeSi and Cr₃Si lay about 0.1 to 0.2 eV per atom above measured ones, but those of Pt's alloys with Cr or Fe (CrPt₃, FePt, FePt₃ and Fe₃Pt) lay about as far below.", "r²SCAN can give a metal moments that are too large, or that the real one lacks, and can choose the wrong order."], "caution": "Some of these results are doubtful; see the notes after them.", "values": {"formation_energy_eV_per_atom": -0.151, "energy_above_hull_meV_per_atom": 22, "cohesive_energy_eV_per_atom": 6.04, "band_gap_eV": 0.0, "states_at_fermi_level_per_eV_per_atom": 0.27, "unenhanced_sommerfeld_coefficient_mJ_per_K2_per_mol_of_atoms": 0.64, "density_g_per_cm3": 15.61, "volume_Å3_per_atom": 13.22, "magnetic_order": "antiferromagnetic", "kind_of_order_is_decided_in_this_method": true, "net_moment_μB_per_formula_unit": 0.0, "formation_energy_with_spin_orbit_eV_per_atom": -0.142, "band_gap_with_spin_orbit_eV": 0.0, "states_at_fermi_level_with_spin_orbit_per_eV_per_atom": 0.29, "dimensions_of_bonding": 3, "is_polar": false, "nearest_neighbours_Å": {"Fe–Ir": 2.57, "Ni–Ir": 2.57}, "neighbours": {"Fe1": "8 Ir (4 at 2.58 and 4 at 2.59 Å), 2 Ni at 2.98 Å and 4 Fe at 2.98 Å", "Fe2": "8 Ir (4 at 2.58 and 4 at 2.59 Å) and 6 Fe at 2.98 Å", "Fe3": "8 Ir (2 at 2.57, 4 at 2.58 and 2 at 2.59 Å), 2 Ni at 2.97 Å and 4 Fe (2 at 2.98 and 2 at 2.99 Å)", "Ni": "8 Ir at 2.57 Å and 6 Fe (4 at 2.97 and 2 at 2.98 Å)", "Ir1": "6 Fe (2 at 2.57 and 4 at 2.59 Å), 2 Ni at 2.57 Å and 6 Ir (1 at 2.96, 4 at 2.98 and 1 at 3.00 Å)", "Ir2": "1 Ni at 2.57 Å, 7 Fe (5 at 2.58 and 2 at 2.59 Å) and 6 Ir (1 at 2.97, 4 at 2.98 and 1 at 2.99 Å)"}, "lowest_mixture_of_other_formulas": [{"formula": "FeIr", "space_group": "Pm-3m", "share_of_atoms": 0.741, "formation_energy_eV_per_atom": -0.2, "structure_is_by_analogy": true}, {"formula": "FeIr7", "space_group": "Fm-3m", "share_of_atoms": 0.148, "formation_energy_eV_per_atom": -0.071, "structure_is_from": "Alexandria"}, {"formula": "FeNi3", "space_group": "Pm-3m", "share_of_atoms": 0.111, "formation_energy_eV_per_atom": -0.13, "structure_is_from": "the Materials Project"}], "energy_above_that_mixture_meV_per_atom": 22}, "structure": {"cell": {"a": 4.214, "b": 12.645, "c": 5.953}, "sites": [["Fe", "2a", 0, 0, 0], ["Fe", "4i", 0, 0.3333, 0], ["Fe", "4j", 0, 0.3339, 0.5], ["Ni", "2d", 0, 0, 0.5], ["Ir", "4l", 0, 0.5, 0.2518], ["Ir", "8n", 0, 0.1664, 0.2508]], "relaxed_in": "r²SCAN", "before_relaxation": {"source": "a calculated one from the Alexandria database", "space_group": "Cmmm", "cell": {"a": 3.789, "b": 11.356, "c": 7.251}, "sites": [["Fe", "2a", 0, 0, 0], ["Fe", "4i", 0, 0.3311, 0], ["Fe", "4j", 0, 0.3343, 0.5], ["Ni", "2d", 0, 0, 0.5], ["Ir", "4l", 0, 0.5, 0.2477], ["Ir", "8n", 0, 0.1666, 0.2486]]}}, "notes_on_the_results": {"notes": ["The crystal's relaxation moved far from the starting structure."]}, "run_times": {"relaxation_and_ground_state": ["The learned potential PET-OMat, first guess at the structure, which DFT may not use (12 atoms): 8 s on 4 vCPUs (AMD EPYC).", "r²SCAN single point, 2 runs (12 atoms): 20 s (270 k-points, light settings) and 32 s (72 k-points, spin-polarised) on 4 vCPUs (Intel Xeon).", "r²SCAN single point, 42 runs (spin-polarised): from 6 s (12 atoms, 288 k-points, light settings) to 3.7 min (24 atoms, 192 k-points, light settings) on 16 vCPUs, summing to 31 min.", "r²SCAN relaxation, 4 runs (spin-polarised): from 34 s (12 atoms, 216 k-points, 4 steps) to 2.6 min (12 atoms, 240 k-points, 10 steps) on 16 vCPUs (Intel Xeon), summing to 6.1 min.", "r²SCAN single point with band energies (24 atoms, 270 k-points, bands at 150 k-points, spin-polarised): 99 s on 16 vCPUs (Intel Xeon).", "r²SCAN single point with density of states (24 atoms, 64 k-points, 512-point k-mesh for the density of states, spin-polarised): 34 s on 16 vCPUs (Intel Xeon).", "r²SCAN+SOC single point with density of states (24 atoms, 64 k-points, 512-point k-mesh for the density of states): 4.8 min on 16 vCPUs (Intel Xeon).", "Together these used 12 vCPU-hours."]}}